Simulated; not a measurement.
{"formula": "CaZrO3", "space_group": "Pnma", "property": "relaxed structure and ground state", "method": {"name": "vdW-DF3-opt2", "program": "VASP 6.6.1", "in_general": "The crystal is relaxed with density functional theory in VASP, a plane-wave PAW code, using vdW-DF3-opt2, a nonlocal van der Waals functional, with spin. DFT starts from a learned potential's guess (PET-MAD or PET-OMat) where that lies near the starting structure, and from the starting structure too where the guess goes far. A few collinear magnetic orders are tried wherever a moment survives, and the relaxation keeps the starting symmetry unless such an order lowers it. All this is at 0 K, for perfectly ordered crystals, without zero-point energy, spin–orbit coupling or a Hubbard U. VASP gives the energies, forces and stresses, and our own optimiser moves the atoms and the cell, with the stress corrected for the finite cutoff."}, "structure": {"cell": {"a": 5.769, "b": 8.002, "c": 5.567}, "sites": [["Ca", "4c", 0.0529, 0.25, 0.4859], ["Zr", "4a", 0, 0, 0], ["O", "4c", 0.4572, 0.25, 0.61], ["O", "8d", 0.1992, 0.5584, 0.6964]], "relaxed_in": "vdW-DF3-opt2", "starting_structure": "a measured one from the Crystallography Open Database", "before_relaxation": {"space_group": "Pnma", "cell": {"a": 5.759, "b": 8.007, "c": 5.583}, "sites": [["Ca", "4c", 0.0495, 0.25, 0.4878], ["Zr", "4a", 0, 0, 0], ["O", "4c", 0.4599, 0.25, 0.6044], ["O", "8d", 0.2, 0.5554, 0.6976]]}}, "values": {"volume_Å3_per_atom": 12.85, "density_g_per_cm3": 4.63, "formation_energy_eV_per_atom": -3.549, "band_gap_eV": 4.04, "least_direct_gap_eV": 4.04, "magnetic_order": "none"}, "measured": ["Measured at an unlisted temperature: a = 5.759 Å, b = 8.007 Å and c = 5.583 Å (Levin et al., Journal of Solid State Chemistry 175, 170, 2003; COD 1532747). The relaxed volume is 0.2% smaller. In the measured cell, the relaxed fractional coordinates put every atom within 0.04 Å of its measured place."], "notes_on_the_results": {"notes": ["Relaxed CaZrO₃: space group Pnma, 20 atoms in the primitive cell, 12.85 Å³ per atom, 4.63 g/cm³", "Neighbours: Ca has 8 O at 2.32 to 2.86 Å [1 more O at 3.36 Å]. Zr has 6 O (4 at 2.10 and 2 at 2.11 Å) [ZrO₆ octahedron]. O1 has 2 Zr at 2.11 Å and 2 Ca at 2.32 and 2.43 Å. O2 has 2 Zr at 2.10 Å (145° apart) and 3 Ca (1 at 2.34, 1 at 2.64 and 1 at 2.86 Å). The shortest Ca–Zr distance is 3.27 Å and Ca–Ca 3.90 Å.", "Formation energy: −3.549 eV per atom, from fcc Ca (space group Fm-3m), hcp Zr (space group P6_3/mmc) and O₂ molecules.", "Magnetism: no moments survive from a start with parallel spins.", "Band gap (vdW-DF3-opt2): 4.04 eV, direct, at Γ."]}, "run_times": {"this_calculation": ["VASP, vdW-DF3-opt2 single point, 2 runs (20 atoms): 85 s (90 k-points) and 2.0 min (24 k-points, spin-polarised, light settings) on 32 vCPUs.", "The learned potential PET-OMat, finite-difference Hessian to precondition DFT's relaxation (20 atoms): 10 s on 4 vCPUs (Intel Xeon).", "VASP, vdW-DF3-opt2 relaxation (20 atoms, 24 k-points, 3 steps): 3.2 min on 32 vCPUs (AMD EPYC).", "VASP, vdW-DF3-opt2 single point with band energies (20 atoms, 36 k-points, bands at 97 k-points): 4.4 min on 32 vCPUs (AMD EPYC).", "Together these used 5.9 vCPU-hours."]}}